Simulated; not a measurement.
{"formula": "Pr2Co5B2", "space_group": "Cmcm", "property": "orbital make-up of the electronic states", "method": {"name": "r²SCAN, with Löwdin's projections of the states", "program": "our DFT code", "known_error": "In our tests on 61 crystals, our DFT code and VASP agreed within 0.05 eV on a centre and 1 point on a share nine times in ten, but another choice of orbitals often changes a share by 10 to 60% of itself, and typically moves a centre by 0.1 eV, or by 0.3 for an early metal's d and 0.7 for a metal's p."}, "notes": ["Our DFT code projects the states on free atoms' orbitals, made orthogonal by Löwdin's method, and our own script averages over energy, so counts and shares are approximate.", "A shell's centre is the mean energy of the middle 80% of its filled states, over all its element's atoms, and its marks are the means around their 10% and 90% points. Its count includes its share of the bonds, so a formally empty shell has one too.", "Energies are from the Fermi level, and states are counted down to −12 eV, or −17 for Pr 5d and B 2p. A shell may have gaps between its marks, so its centre is a mean and needn't be a level. Weight in a distant band can pull a mark far out, and the centre too.", "Densities of states are of both spins, and are converged to about 5%, except beside narrow peaks and in dips. Those at the Fermi level are averaged over about 0.1 eV, so beside a steep edge they take in its tail.", "The rest of the states lies in shells that aren't named, such as most elements' outer s, or in no orbital, as between the atoms. Most metals' empty p shells aren't projected on, so their neighbours' counts and shares take in part of that weight.", "The d shell of Pr is wide enough to take in part of the neighbours' states, so its weight in the filled states and at the Fermi level can be too high.", "The remaining notes are on the crystal's structure and ground state.", "Pr is calculated as trivalent, with its 4f electrons held in the core, so their moment and levels are left out. Its PAW file is pslibrary's, regenerated with an added f projector that was set by agreement with VASP.", "r²SCAN puts the magnetic metals Cr, Fe and Co too low in energy beside many of their compounds, so one that has been made can seem unstable, most of all where that element is among its competing phases.", "r²SCAN can give a metal moments that are too large, or that the real one lacks, and can choose the wrong order."], "caution": "The crystal's structure or ground state is in some doubt; see the notes after the results.", "structure": {"cell": {"a": 5.185, "b": 9.086, "c": 20.014}, "sites": [["Pr", "8f", 0, 0.313, 0.1757], ["Pr", "8f", 0, 0.3319, 0.0219], ["Co", "4a", 0, 0, 0], ["Co", "4c", 0, 0.8148, 0.25], ["Co", "8f", 0, 0.18, 0.6113], ["Co", "8g", 0.249, 0.5657, 0.25], ["Co", "16h", 0.2452, 0.0645, 0.1068], ["B", "8f", 0, 0.0171, 0.679], ["B", "8f", 0, 0.352, 0.6761]], "relaxed_in": "r²SCAN", "starting_structure": "a calculated one from the Materials Project"}, "values": {"filled_shells": {"Pr 5d": {"electrons_per_atom": 2.6, "centre_eV": -2.45, "lower_mark_eV": -5.5, "upper_mark_eV": -0.6}, "Co 3d": {"electrons_per_atom": 7.8, "centre_eV": -1.95, "lower_mark_eV": -3.8, "upper_mark_eV": -0.6}, "B 2p": {"electrons_per_atom": 2.6, "centre_eV": -3.73, "lower_mark_eV": -5.9, "upper_mark_eV": -1.3}}, "states_at_the_fermi_level_per_eV_per_atom": 0.46, "mean_states_per_eV_per_atom_in_ranges_from_the_fermi_level": {"−1.5 to 0 eV": 1.35, "−0.3 to 0 eV": 0.67, "0 to 0.3 eV": 0.47, "0 to 1.5 eV": 0.65}, "shares_at_the_fermi_level_percent": {"Co 3d": 68, "Pr 5d": 15, "B 2p": 8, "the rest": 9}, "states_at_the_fermi_level_per_eV_per_atom_of_its_element": {"Pr 5d": 0.3, "Co 3d": 0.56, "B 2p": 0.17}}, "ground_state": {"method": "r²SCAN", "program": "our DFT code", "energy_above_hull_meV_per_atom": 115, "magnetic_order_without_4f_moments": "antiferromagnetic", "kind_of_order_is_decided_in_this_method": false}, "notes_on_the_results": {"notes": ["Within 1.5 eV of the Fermi level the density of states, per eV and atom and averaged over about 0.1 eV, is highest (1.97) at −1.20 eV. Within 1.5 eV of the Fermi level it is lowest (0.41) at +0.35 eV.", "The remaining notes are on the crystal's structure and ground state.", "The crystal's relaxation began in space group P6_3/mmc with 36 atoms in the primitive cell, and didn't keep that symmetry.", "The magnetic order is undecided, since the lowest states are too close to rank with confidence."]}, "run_times": {"this_property": ["Our DFT code, r²SCAN single point with density of states (72 atoms, 84 k-points, 416-point k-mesh for the density of states, spin-polarised): 68 min on 16 vCPUs (Intel Xeon)."]}}